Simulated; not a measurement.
{"formula": "HgCd2S3", "space_group": "Cmc2_1", "property": "point defect", "of": {"defect": "Cd vacancy"}, "method": {"name": "HSE06 supercell at one k-point, with the atoms held where r²SCAN+rVV10 left them after a search in PBEsol, and corrected for its size", "program": "VASP 6.6.1, with our DFT code for the band gap and the permittivities, and pydefect 0.10.1 for the correction"}, "notes": ["Charges from +4 to −2 were calculated, in a supercell of 48 atoms whose images lie 9.9 Å apart. There, at one mean-value k-point, away from Γ, VASP relaxed 43 defect structures with PBEsol, and then, with r²SCAN+rVV10, the best at each charge that the defect held. A relaxation stops, often at its first step in the second functional, once it is predicted to gain under 4 meV more in the first or 8 meV in the second, and that gain is counted. One that runs out of steps may have up to 50 meV left. The size correction (after Kumagai and Oba) uses a static permittivity of 11.0 to 12.2 by axis.", "Only the nearest neighbours are listed, so longer bonds may be left out.", "The remaining notes are on the crystal's structure and ground state.", "Without spin–orbit coupling, a narrow gap in r²SCAN+rVV10 of a compound of Sb, Te, Hg or Tl can be too wide as well as too narrow."], "caution": "Some of these results are doubtful; see the notes after them.", "values": {"host_band_gap_eV": 1.61, "stable_charges": [4, 2, 0, -2], "transition_levels": [{"charges": "+4/+2", "above_valence_band_eV": 0.24, "below_conduction_band_eV": 1.37}, {"charges": "+2/0", "above_valence_band_eV": 0.76, "below_conduction_band_eV": 0.86}, {"charges": "0/-2", "above_valence_band_eV": 0.94, "below_conduction_band_eV": 0.67}]}, "structure": {"cell": {"a": 12.447, "b": 7.189, "c": 6.767}, "sites": [["Hg", "4a", 0, 0.1678, 0], ["Cd", "8b", 0.1669, 0.3331, 0.4997], ["S", "4a", 0, 0.1683, 0.6216], ["S", "8b", 0.1679, 0.3351, 0.125]], "relaxed_in": "r²SCAN+rVV10", "starting_structure": "a calculated one from the Alexandria database"}, "ground_state": {"method": "r²SCAN+rVV10", "program": "our DFT code", "energy_above_hull_meV_per_atom": 17, "magnetic_order": "none"}, "notes_on_the_results": {"notes": ["VASP then ran HSE06 on eight of the defect's structures and on the perfect cell, with the atoms held. Those are the states that were stable in r²SCAN or might become so, and the hybrid hasn't tested any other charge. The valence-band top is the perfect cell's highest level, moved by r²SCAN's step from its k-point to the true top, and the gap of 1.6 eV is HSE06's by our DFT code. These values leave out spin–orbit coupling, which narrows the ground state's gap by 0.02 eV.", "As the Fermi level rises through the gap, the defect's charge goes from +4 to +2, then 0, then −2. (+4/+2) lies 0.24 eV above the valence-band top and 1.37 eV below the conduction-band bottom. It takes more than one electron at once (negative U), and there the charge +3 lies 0.16 eV higher. (+2/0) lies 0.76 eV above the valence-band top and 0.86 eV below the conduction-band bottom. It takes more than one electron at once (negative U), and there the charge +1 lies 0.40 eV higher. (0/−2) lies 0.94 eV above the valence-band top and 0.67 eV below the conduction-band bottom. It takes more than one electron at once (negative U), and there the charge −1 lies 0.38 eV higher.", "Counting from the valence-band top, the study from r²SCAN+rVV10's energies, in the same gap, has (+4/+3) at 0.08 eV; (+3/+2) at 0.11 eV; (+2/0) at 0.57 eV; (0/−2) at 0.79 eV.", "At a charge of −2, its 4 nearest S (at first 2.53 Å away) move about 0.25 Å inwards. At a charge of 0, one S atom nearby moves 1.0 Å towards the site, and then has 1 S at 2.09 Å, while one other S atom moves 1.0 Å towards the site. At a charge of +2, one S atom nearby moves 2.4 Å, into the empty site, and then has 2 S at 2.08 Å. At a charge of +4, one S atom nearby moves 2.2 Å, into the empty site, and then has 2 S at 1.98 to 2.12 Å, while one other S atom moves 2.1 Å towards the site, and 4 atoms have between them formed 3 S–S bonds of 1.98 to 2.12 Å.", "At a charge of 0 or above, the vacancy's holes can bond the anions around it in many ways. So further starting structures brought those anions together, or moved one towards the empty site. The most promising new structures, if any, were also relaxed in r²SCAN+rVV10, and count where it finds them clearly lower. A still lower one isn't ruled out. That near the valence-band top, and at so high a charge, (+4/+2) may not lie in the gap at all, given the error of the correction for the cell's size."], "on_the_method": {"known_error": "This sort of defect wasn't checked systematically, but donors' levels deeper than 0.1 eV were 0.3 eV from measured ones on average, and anion vacancies' 0.5 eV."}}, "run_times": {"this_property": ["Our DFT code, r²SCAN single point, 2 runs (12 atoms): 9 s (36 k-points) and 24 s (128 k-points) on 4 vCPUs (AMD EPYC).", "Our DFT code, r²SCAN single point with band energies, 2 runs (12 atoms, 36 k-points): 11 s (bands at 4 k-points) and 29 s (bands at 55 k-points) on 4 vCPUs (AMD EPYC).", "Our DFT code, HSE06 single point (12 atoms, 64 k-points): 2.5 min on 16 vCPUs (Intel Xeon).", "Our DFT code, r²SCAN single point with band energies (12 atoms, 64 k-points, bands at 4 k-points): 25 s on 4 vCPUs (Intel Xeon).", "Our DFT code, r²SCAN DFPT Γ-point phonons, permittivity and Born charges with their ground state (12 atoms, 96 k-points, 336-point k-mesh for the density and further k-points of its own for the field's response): 4.8 min on 16 vCPUs (Intel Xeon).", "pydefect, finite-size charge corrections, 52 runs: 1 to 3 s each on 4 vCPUs, summing to 1.7 min.", "Its runs, timed or not, include those on the perfect crystal, and the semilocal search for the defect's structures."]}}